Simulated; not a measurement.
{"series": "Exchange of hydroxide, oxide or water for H₄SiO₄, to give B(III) with 1 × silicate, at a net charge of q", "what_changes": "the net charge q, by protons", "about": "These values are gathered from the members' own records, and the series may have further members that aren't given here. A pair of members is compared in the methods that have both. The methods disagree on it if two put it in opposite orders, each by more than any stated margin, and it's otherwise too close to tell if one is within that margin. Signs are counted likewise. A percentage is null where the mean size is within the margin. Agreement between methods doesn't show that they're right.", "quantities": [{"quantity": "log₁₀ K of exchange, with 12 outer waters", "methods_and_checks": ["Single points in def2-TZVPD and SMD water, with any CCSD(T) in a local approximation (DLPNO) and near its basis limit, on B3LYP-D4's structures and vibrations of the lowest forms that a learned potential proposed, at 25 °C. Any CCSD(T) has ωB97M-V's outer waters. All methods share their arrangements, which scatter by about 6 kJ/mol a solute, so small differences between members may be chance. We found too few measured constants of this sort to check it. As a rough guide, this is the check of our binding constants. Against 553 binding constants that were measured, or follow from measured constants, ωB97M-V's values with 12 outer waters were 2.5 powers of ten off on average (50% of their mean size), with a mean error of +1.8."], "members": [{"member": "q = 0", "note": "[B(OH)₃] + H₄SiO₄ ⇌ [B(H₃SiO₄)(OH)₂] + H₂O.", "ωB97M-V": 0.3, "PBE0-D3(BJ)": 0.0, "r²SCAN-D4": 0.0, "CCSD(T)": 0.5}, {"member": "q = −1", "note": "[B(OH)₄]⁻ + H₄SiO₄ ⇌ [B(H₃SiO₄)(OH)₃]⁻ + H₂O.", "ωB97M-V": 1.2, "PBE0-D3(BJ)": 1.1, "r²SCAN-D4": 0.3, "CCSD(T)": 1.3}], "agreement": {"margin": 0.5, "all methods": {"on_each_member's_sign": {"agree": 0, "disagree": 0, "too_close_to_tell": 2}, "on_each_pair's_order": {"agree": 0, "disagree": 0, "too_close_to_tell": 1}}, "PBE0-D3(BJ) against ωB97M-V": {"on_each_member's_sign": {"agree": 1, "disagree": 0, "too_close_to_tell": 1}, "on_each_pair's_order": {"agree": 1, "disagree": 0}, "mean_difference": -0.2, "mean_absolute_difference_as_percent_of_the_mean_size": 26.7, "mean_absolute_difference_in_changes_between_members_as_percent_of_their_mean_size": 22.2}, "r²SCAN-D4 against ωB97M-V": {"on_each_member's_sign": {"agree": 0, "disagree": 0, "too_close_to_tell": 2}, "on_each_pair's_order": {"agree": 0, "disagree": 0, "too_close_to_tell": 1}, "mean_difference": -0.6, "mean_absolute_difference_as_percent_of_the_mean_size": 80.0, "mean_absolute_difference_in_changes_between_members_as_percent_of_their_mean_size": 66.7}, "CCSD(T) against ωB97M-V": {"on_each_member's_sign": {"agree": 1, "disagree": 0, "too_close_to_tell": 1}, "on_each_pair's_order": {"agree": 1, "disagree": 0}, "mean_difference": 0.15, "mean_absolute_difference_as_percent_of_the_mean_size": 20.0, "mean_absolute_difference_in_changes_between_members_as_percent_of_their_mean_size": 11.1}}}, {"quantity": "log₁₀ K of exchange, with no outer waters", "methods_and_checks": ["Single points in def2-TZVPD and SMD water, with any CCSD(T) in a local approximation (DLPNO) and near its basis limit, on B3LYP-D4's structures and vibrations of the lowest forms that a learned potential proposed, at 25 °C. Each species' form was chosen by ωB97M-V, allowing for outer waters, and so needn't be its lowest without them, or in another method. We found too few measured constants of this sort to check it. As a rough guide, this is the check of our binding constants. Against 553 binding constants that were measured, or follow from measured constants, ωB97M-V's values with no outer waters were 9.3 powers of ten off on average (185% of their mean size), with a mean error of +9.3."], "members": [{"member": "q = 0", "note": "[B(OH)₃] + H₄SiO₄ ⇌ [B(H₃SiO₄)(OH)₂] + H₂O.", "ωB97M-V": -1.6, "PBE0-D3(BJ)": -1.7, "r²SCAN-D4": -1.6, "LC-ωPBE-D3(BJ)": -1.6, "CCSD(T)": -1.4}, {"member": "q = −1", "note": "[B(OH)₄]⁻ + H₄SiO₄ ⇌ [B(H₃SiO₄)(OH)₃]⁻ + H₂O.", "ωB97M-V": 2.1, "PBE0-D3(BJ)": 2.1, "r²SCAN-D4": 2.4, "LC-ωPBE-D3(BJ)": 2.0, "CCSD(T)": 2.2}], "agreement": {"margin": 0.5, "all methods": {"on_each_member's_sign": {"agree": 2, "disagree": 0}, "on_each_pair's_order": {"agree": 1, "disagree": 0}}, "PBE0-D3(BJ) against ωB97M-V": {"on_each_member's_sign": {"agree": 2, "disagree": 0}, "on_each_pair's_order": {"agree": 1, "disagree": 0}, "mean_difference": -0.05, "mean_absolute_difference_as_percent_of_the_mean_size": 2.7, "mean_absolute_difference_in_changes_between_members_as_percent_of_their_mean_size": 2.7}, "r²SCAN-D4 against ωB97M-V": {"on_each_member's_sign": {"agree": 2, "disagree": 0}, "on_each_pair's_order": {"agree": 1, "disagree": 0}, "mean_difference": 0.15, "mean_absolute_difference_as_percent_of_the_mean_size": 8.1, "mean_absolute_difference_in_changes_between_members_as_percent_of_their_mean_size": 8.1}, "LC-ωPBE-D3(BJ) against ωB97M-V": {"on_each_member's_sign": {"agree": 2, "disagree": 0}, "on_each_pair's_order": {"agree": 1, "disagree": 0}, "mean_difference": -0.05, "mean_absolute_difference_as_percent_of_the_mean_size": 2.7, "mean_absolute_difference_in_changes_between_members_as_percent_of_their_mean_size": 2.7}, "CCSD(T) against ωB97M-V": {"on_each_member's_sign": {"agree": 2, "disagree": 0}, "on_each_pair's_order": {"agree": 1, "disagree": 0}, "mean_difference": 0.15, "mean_absolute_difference_as_percent_of_the_mean_size": 8.1, "mean_absolute_difference_in_changes_between_members_as_percent_of_their_mean_size": 2.7}}}, {"quantity": "the product's shortest bond from the centre to that ligand, in Å", "methods_and_checks": ["B3LYP-D4 in C-PCM water, with no outer waters. Each species' form was chosen by ωB97M-V, allowing for outer waters, and so needn't be its lowest without them, or in another method."], "members": [{"member": "q = 0", "note": "In [B(H₃SiO₄)(OH)₂].", "B3LYP-D4": 1.374}, {"member": "q = −1", "note": "In [B(H₃SiO₄)(OH)₃]⁻.", "B3LYP-D4": 1.488}]}]}